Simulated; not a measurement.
{"formula": "ZnInGaO4", "crystal": "ordered InGaZnO4", "space_group": "R3m", "property": "how much a point defect lowers the lattice thermal conductivity", "of": {"defect": "Au on In's site", "site": "3a (0, 0, 0.2153)", "charge": 2, "unpaired_electrons": 0, "guest's_distance_from_that_site_in_r²SCAN_Å": 0.03, "masses_amu": {"Au": 197.0, "In": 114.8}, "1e20_per_cm3_as_percent_of_the_atoms": 0.12}, "series": ["Defects on In's site in ordered InGaZnO4, at a charge of +2, as scatterers of heat", "Au on In's site in ordered InGaZnO4, at each charge, as a scatterer of heat", "Au on In's site in different crystals, at a charge of +2, as a scatterer of heat"], "method": {"programs": "VASP 6.6.1 for the forces, phono3py 4.13 for three-phonon scattering and the Boltzmann equation, FourPhonon 1.3 for four-phonon scattering, and our own scripts for the sum over the three lowest branches, isotope scattering (by Tamura's formula), relaxations, force constants and T-matrix", "steps": ["The defect's spin and starting structure were taken from a separate search of ours in VASP, among several structures. By that search's energies in r²SCAN, set against HSE06's band edges, this is its stable charge for Fermi levels from 0 to 1.31 eV above the valence-band top, in a gap of 3.03 eV.", "It was relaxed in r²SCAN in supercells of 63 and 175 sites, and from r²SCAN's structure in HSE06 and in PBEsol in 63, each at that method's own lattice constants, in a uniform background charge. Its distances and stretching constants are given for the large supercell in r²SCAN, and for the small one in the other two.", "In each of those, force constants were calculated for the guest and its first neighbours, and for any far-moved or spin-bearing atoms and their neighbours, by moves of ±0.02 Å, with symmetry used for equivalent atoms. In r²SCAN's small supercell that was done for the nearest 14 atoms, out to about the second neighbours, and every method takes the outer ones' part from there. HSE06 and PBEsol take the change from the small supercell to the large one from r²SCAN. Further out, to about 9 Å, the change in the force constants comes from the defect's strain and the pure crystal's third-order constants.", "Each phonon's rate of scattering is the T-matrix's, which holds to all orders for one defect in an endless crystal (after Mingo and others, 2010). It's averaged over the defect's orientations, multiplied by the concentration, and added to the phonon's other rates. A rate that is given for a frequency is a weighted mean over the phonons within about 12% of it, each scaled to it as the fourth power (or within about 20% and as the square, for the pure crystal's). So near a sharp resonance it can be far from the rate at that very frequency. Mass and bonds interfere, so their separate parts don't add up to the whole. A resonance here is a frequency at which one scattering channel's phase shift rises through an odd multiple of π/2, where that channel scatters as strongly as it can. It may be sharp or very broad, and is counted only if the shift goes on by at least 0.1π before it falls back. The shifts are found with the crystal's spectrum smoothed over about 0.2% of its highest frequency, so a resonance that needs a sharper feature of that spectrum, such as a flat band's edge, isn't counted. In 200 tests on coarser grids of frequencies and wavevectors, 96% gave the same result within 3%. In the others the lowest resonance moved by up to 60%, or was found on only one grid.", "The pure crystal was relaxed in each method, at 0 K and with no thermal expansion. HSE06's was relaxed in r²SCAN with the hybrid's change in the forces and stress added, as found in a supercell of 63 atoms.", "Its harmonic force constants come from moving each atom by ±0.02 Å, in r²SCAN in a supercell of 224 atoms. HSE06's and PBEsol's are those, plus the method's own difference from r²SCAN in 63 atoms. Each supercell has one k-point, away from Γ, and a cutoff of 420 eV. The dipoles' long-range part has VASP's Born charges in PBEsol, and the electronic permittivity in r²SCAN from our DFT code. It's multiplied by 1.07 in HSE06 and 0.89 in PBEsol, as fitted to their distant force constants.", "Its third- and fourth-order constants were fitted to the forces in small, randomly shaken supercells, in r²SCAN and in PBEsol. HSE06 has no fit of its own. It takes r²SCAN's, with the third order multiplied by 0.97, the ratio of the two methods' cubic forces in one shaken supercell.", "The conductivity is the lattice's alone, with three-phonon, four-phonon and natural isotope scattering, and is a mean over directions unless one is named. Relaxation times were summed over a mesh of 4,761 wavevectors, except in the three lowest branches, which our own script summed over 6,000 distinct ones that crowd towards Γ. There the three- and four-phonon rates are interpolated, with the three-phonon ones near Γ calculated on meshes two and four times as fine. For longer waves than were calculated, both are taken to fall as the square of the frequency. What the full solution of the Boltzmann equation adds to the relaxation times' result was taken from a mesh of 729 wavevectors, and the tunnelling between branches was added."], "known_error": "This method missed our pass mark against measurements at 300 K. For 11 impurities that give few free carriers, r²SCAN's added thermal resistivity is typically off by a factor of 1.6, either way, where the mark was 1.5. The worst three are off by 2.5 to 3, and the conductivity itself typically by 22%. Of 21 pairs of their samples that differ clearly, 15 are in the right order. A twelfth impurity gave no result. No oxide is in that check. It's much worse for dopants that give free carriers. For five in Si, 3C-SiC and GaN, the measured added resistivity is typically four times r²SCAN's, and can be far more, probably because the carriers' own scattering is left out. So these values aren't those of a crystal with that many free carriers. The change in the force constants is cut off beyond the nearest atoms, in every method alike. Against r²SCAN's own forces for a frozen sound wave, on ten dopants, that put the bonds' part of the scattering off by about 10% in the middle of the acoustic band, and by a typical factor of 1.5 (2.7 at worst) at the lowest frequencies tested, either way. Against published calculations of 12 defects, r²SCAN's added resistivity is within 40% for nine. For three shallow dopants it's about two to four times smaller than theirs, which we haven't explained."}, "results": {"r²SCAN": {"mean_conductivity_at_300_K_without_free_carriers_W_per_m_K": {"pure": 24.6, "1e17 per cm³": 24.6, "1e18 per cm³": 24.6, "1e19 per cm³": 24.1, "1e20 per cm³": 20.8, "1e21 per cm³": 12.3}, "defects_per_cm3_that_lower_it_by": {"a tenth": 5.5e+19, "half": "over 1e21"}, "with_1e20_defects_per_cm3": {"fall_at_300_K_percent": 15, "added_thermal_resistivity_at_300_K_m_K_per_kW": 7.4, "conductivity_at_300_K_with_part_of_the_scattering_W_per_m_K": {"the change of mass alone": 22.3, "the change of the bonds alone": 21.1}, "other_conductivities_W_per_m_K": {"across c, at 300 K": {"pure": 27.8, "with_defects": 23.3}, "along c, at 300 K": {"pure": 18.2, "with_defects": 15.9}, "at 200 K": {"pure": 43.5, "with_defects": 33.6}, "at 400 K": {"pure": 17.2, "with_defects": 15.2}, "at 600 K": {"pure": 10.6, "with_defects": 9.8}, "with boundaries that limit free paths to 20 nm, at 300 K": {"pure": 5.76, "with_defects": 5.05}, "with boundaries that limit free paths to 100 nm, at 300 K": {"pure": 10.4, "with_defects": 8.55}, "with boundaries that limit free paths to 1000 nm, at 300 K": {"pure": 17.0, "with_defects": 13.8}}, "below_which_half_of_the_heat_is_carried_by_relaxation_times_at_300_K": {"frequency_THz": {"pure": 1.7}, "free_path_nm": {"pure": 180}}, "mean_scattering_rates_of_phonons_at_300_K_per_ns": {"0.5 THz": {"by_the_defects": 0.039, "by_their_mass_alone": 0.0084, "by_their_bonds_alone": 0.031, "in_the_pure_crystal": 1.8}, "1 THz": {"by_the_defects": 0.57, "by_their_mass_alone": 0.15, "by_their_bonds_alone": 0.46, "in_the_pure_crystal": 8.0}, "1.5 THz": {"by_the_defects": 3.1, "by_their_mass_alone": 1.0, "by_their_bonds_alone": 2.4, "in_the_pure_crystal": 21}, "2 THz": {"by_the_defects": 11, "by_their_mass_alone": 11, "by_their_bonds_alone": 10, "in_the_pure_crystal": 37}, "3 THz": {"by_the_defects": 55, "by_their_mass_alone": 18, "by_their_bonds_alone": 50, "in_the_pure_crystal": 130}, "4 THz": {"by_the_defects": 78, "by_their_mass_alone": 32, "by_their_bonds_alone": 86, "in_the_pure_crystal": 170}}}, "lowest_resonance": {"frequency_THz": 2.4}, "the_guest's_neighbours": [{"to": "6 O", "distance_Å": 2.04, "stretching_constant_eV_per_Å2": 11.3}], "In's_neighbours_in_the_pure_crystal": [{"to": "6 O", "distance_Å": 2.19, "stretching_constant_eV_per_Å2": 4.3}], "principal_stiffnesses_against_moving_that_atom_alone_eV_per_Å2": {"Au": [35.5, 45.2, 45.2], "In in the pure crystal": [10.3, 19.5, 19.5]}}, "HSE06": {"mean_conductivity_at_300_K_without_free_carriers_W_per_m_K": {"pure": 25.5, "1e17 per cm³": 25.5, "1e18 per cm³": 25.4, "1e19 per cm³": 24.8, "1e20 per cm³": 21.2, "1e21 per cm³": 12.5}, "defects_per_cm3_that_lower_it_by": {"a tenth": 4.9e+19, "half": 9.4e+20}, "with_1e20_defects_per_cm3": {"fall_at_300_K_percent": 17, "added_thermal_resistivity_at_300_K_m_K_per_kW": 7.9, "conductivity_at_300_K_with_part_of_the_scattering_W_per_m_K": {"the change of mass alone": 23.0, "the change of the bonds alone": 21.5}, "other_conductivities_W_per_m_K": {"across c, at 300 K": {"pure": 28.7, "with_defects": 23.7}, "along c, at 300 K": {"pure": 19.1, "with_defects": 16.4}, "at 200 K": {"pure": 44.8, "with_defects": 33.9}, "at 400 K": {"pure": 17.8, "with_defects": 15.5}, "at 600 K": {"pure": 11.0, "with_defects": 10.1}, "with boundaries that limit free paths to 20 nm, at 300 K": {"pure": 5.88, "with_defects": 5.1}, "with boundaries that limit free paths to 100 nm, at 300 K": {"pure": 10.7, "with_defects": 8.62}, "with boundaries that limit free paths to 1000 nm, at 300 K": {"pure": 17.4, "with_defects": 13.8}}, "below_which_half_of_the_heat_is_carried_by_relaxation_times_at_300_K": {"frequency_THz": {"pure": 1.7}, "free_path_nm": {"pure": 180}}, "mean_scattering_rates_of_phonons_at_300_K_per_ns": {"0.5 THz": {"by_the_defects": 0.037, "by_their_mass_alone": 0.0079, "by_their_bonds_alone": 0.03, "in_the_pure_crystal": 1.7}, "1 THz": {"by_the_defects": 0.57, "by_their_mass_alone": 0.14, "by_their_bonds_alone": 0.46, "in_the_pure_crystal": 8.2}, "1.5 THz": {"by_the_defects": 3.2, "by_their_mass_alone": 0.99, "by_their_bonds_alone": 2.6, "in_the_pure_crystal": 20}, "2 THz": {"by_the_defects": 12, "by_their_mass_alone": 8.1, "by_their_bonds_alone": 11, "in_the_pure_crystal": 35}, "3 THz": {"by_the_defects": 62, "by_their_mass_alone": 17, "by_their_bonds_alone": 59, "in_the_pure_crystal": 120}, "4 THz": {"by_the_defects": 83, "by_their_mass_alone": 33, "by_their_bonds_alone": 92, "in_the_pure_crystal": 170}}}, "lowest_resonance": {"frequency_THz": 2.5}, "the_guest's_neighbours": [{"to": "6 O", "distance_Å": 2.02, "stretching_constant_eV_per_Å2": 12.3}], "In's_neighbours_in_the_pure_crystal": [{"to": "6 O", "distance_Å": 2.19, "stretching_constant_eV_per_Å2": 4.1}], "principal_stiffnesses_against_moving_that_atom_alone_eV_per_Å2": {"Au": [40.0, 50.0, 50.1], "In in the pure crystal": [10.3, 19.5, 19.5]}}, "PBEsol": {"mean_conductivity_at_300_K_without_free_carriers_W_per_m_K": {"pure": 23.3, "1e17 per cm³": 23.3, "1e18 per cm³": 23.3, "1e19 per cm³": 22.8, "1e20 per cm³": 19.6, "1e21 per cm³": 11.5}, "defects_per_cm3_that_lower_it_by": {"a tenth": 5.3e+19, "half": 9.5e+20}, "with_1e20_defects_per_cm3": {"fall_at_300_K_percent": 16, "added_thermal_resistivity_at_300_K_m_K_per_kW": 8.1, "conductivity_at_300_K_with_part_of_the_scattering_W_per_m_K": {"the change of mass alone": 21.1, "the change of the bonds alone": 19.9}, "other_conductivities_W_per_m_K": {"across c, at 300 K": {"pure": 26.2, "with_defects": 21.8}, "along c, at 300 K": {"pure": 17.5, "with_defects": 15.2}, "at 200 K": {"pure": 41.0, "with_defects": 31.4}, "at 400 K": {"pure": 16.3, "with_defects": 14.3}, "at 600 K": {"pure": 10.2, "with_defects": 9.37}, "with boundaries that limit free paths to 20 nm, at 300 K": {"pure": 5.48, "with_defects": 4.78}, "with boundaries that limit free paths to 100 nm, at 300 K": {"pure": 9.81, "with_defects": 8.04}, "with boundaries that limit free paths to 1000 nm, at 300 K": {"pure": 16.0, "with_defects": 12.9}}, "below_which_half_of_the_heat_is_carried_by_relaxation_times_at_300_K": {"frequency_THz": {"pure": 1.6}, "free_path_nm": {"pure": 190}}, "mean_scattering_rates_of_phonons_at_300_K_per_ns": {"0.5 THz": {"by_the_defects": 0.046, "by_their_mass_alone": 0.0093, "by_their_bonds_alone": 0.037, "in_the_pure_crystal": 1.9}, "1 THz": {"by_the_defects": 0.68, "by_their_mass_alone": 0.17, "by_their_bonds_alone": 0.56, "in_the_pure_crystal": 8.4}, "1.5 THz": {"by_the_defects": 3.6, "by_their_mass_alone": 1.2, "by_their_bonds_alone": 3.0, "in_the_pure_crystal": 22}, "2 THz": {"by_the_defects": 17, "by_their_mass_alone": 21, "by_their_bonds_alone": 16, "in_the_pure_crystal": 40}, "3 THz": {"by_the_defects": 46, "by_their_mass_alone": 20, "by_their_bonds_alone": 39, "in_the_pure_crystal": 120}, "4 THz": {"by_the_defects": 77, "by_their_mass_alone": 24, "by_their_bonds_alone": 84, "in_the_pure_crystal": 190}}}, "lowest_resonance": {"frequency_THz": 2.4}, "the_guest's_neighbours": [{"to": "5 O", "distance_Å": 2.03, "stretching_constant_eV_per_Å2": 11.3}, {"to": "1 O", "distance_Å": 2.04, "stretching_constant_eV_per_Å2": 10.8}], "In's_neighbours_in_the_pure_crystal": [{"to": "6 O", "distance_Å": 2.19, "stretching_constant_eV_per_Å2": 4.1}], "principal_stiffnesses_against_moving_that_atom_alone_eV_per_Å2": {"Au": [34.9, 44.6, 44.7], "In in the pure crystal": [9.7, 18.4, 18.4]}}}, "agreement": "At 300 K, 1e20 of these defects per cm³ lower the mean conductivity by 15% in r²SCAN, 17% in HSE06 and 16% in PBEsol. So the methods agree closely on the added resistivity, whose largest value is 1.09 times the smallest. Beside that of the In that it replaces, the guest's mean stiffness is 156% higher in r²SCAN, 184% higher in HSE06 and 167% higher in PBEsol. In every method the change of the bonds alone scatters more than that of mass. The lowest resonance is at 2.4 THz in r²SCAN, 2.5 THz in HSE06 and 2.4 THz in PBEsol.", "structure": {"host": {"cell_in_Å": {"r²SCAN": {"a": 3.317, "c": 25.809}, "HSE06": {"a": 3.313, "c": 25.837}, "PBEsol": {"a": 3.317, "c": 25.791}}, "sites_in_r²SCAN": [["Zn", "3a", 0.0, 0.0, -0.0004], ["In", "3a", 0.0, 0.0, 0.2153], ["Ga", "3a", 0.0, 0.0, 0.4313], ["O", "3a", 0.0, 0.0, 0.0973], ["O", "3a", 0.0, 0.0, 0.3548], ["O", "3a", 0.0, 0.0, 0.507], ["O", "3a", 0.0, 0.0, 0.9232]], "starting_structure": "a calculated one from the Materials Project"}, "the_guest's_place_in_r²SCAN_as_fractions_of_the_cell": [0.0, 0.0, 0.216], "nearby_atoms_in_r²SCAN_in_Å_from_the_guest_with_x_along_a_and_y_in_the_plane_of_a_and_b": [["Au", 0.0, 0.0, 0.0], ["O", -1.53, 0.88, 1.02], ["O", 0.0, -1.77, 1.02], ["O", -1.52, -0.88, -1.03], ["O", 1.53, 0.88, 1.02], ["O", 0.0, 1.76, -1.03], ["O", 1.52, -0.88, -1.03], ["O", 0.0, 0.0, -3.11], ["In", 1.67, -2.89, -0.03], ["In", 1.67, 2.89, -0.03], ["In", -1.67, 2.89, -0.03], ["In", 3.34, 0.0, -0.03], ["In", -3.34, 0.0, -0.03], ["In", -1.67, -2.89, -0.03]]}, "notes": {"on all the methods": ["These values are for this defect alone, spread at random, with no clusters or precipitates. The higher concentrations may be far more than the crystal can dissolve.", "A charged defect comes with free carriers or with other defects that balance its charge, and their own scattering is left out, as is any heat that carriers conduct. For a shallow dopant, the free carriers can scatter more than the dopant does.", "The charge's pull on the ions is included only within the supercell. In 16 tests in r²SCAN, carrying it on to 11 Å by Coulomb's law typically raised the added resistivity by about 10% (from −4 to +21%), so it's probably a little low here, unless other charges screen that pull. The rates at the lowest frequencies typically rose by half, and at most nearly threefold, while some others fell. In 56 more tests it moved the lowest resonance by over 10% in about a tenth, and at most by a factor of two.", "In r²SCAN the defect has less symmetry in the small supercell than in the large one. So where HSE06 and PBEsol split neighbours or stiffnesses that are alike in r²SCAN, that's probably their small supercell's doing.", "Spin–orbit coupling is left out.", "In r²SCAN, the added resistivity at 1e20 per cm³ changes by 0.12% without the finest mesh of wavevectors, by relaxation times, and by 17% if the second neighbours' own force constants come from the strain alone. So the change in the bonds reaches far, and some of it probably lies beyond the atoms that were moved.", "The real material's atoms are disordered, which scatters phonons strongly. This ordered model conducts much better, so a defect lowers its conductivity by a larger share.", "The pure crystal's own force constants and scattering rates were calculated once beforehand, in 1,491 core-hours, which the runs below leave out.", "VASP prints its BRMIX warning once in a charged cell's first, rough run, since that starts from neutral atoms' density. That one is harmless."]}, "run_times": ["r²SCAN relaxation in VASP (63 atoms): 1,410 s on 16 vCPUs (AMD EPYC).", "r²SCAN force constants in VASP, 2 runs (63 atoms): 2,850 to 4,174 s each on 16 vCPUs (AMD EPYC).", "the change in the force constants, and the supercell's stability, 4 runs: 2 s each on 4 vCPUs (AMD EPYC, Intel Xeon).", "r²SCAN relaxation in VASP, 2 runs (175 atoms): 810 to 1,783 s each on 32 vCPUs (AMD EPYC, Intel Xeon).", "r²SCAN force constants in VASP, 3 runs (175 atoms): 2,063 to 4,402 s each on 32 vCPUs (AMD EPYC).", "the T-matrix, and the Boltzmann equation in phono3py, 3 runs: 245 to 307 s each on 16 vCPUs (AMD EPYC, Intel Xeon).", "the scattering's phase shifts, for any resonances, 3 runs: 87 to 106 s each on 16 vCPUs (AMD EPYC).", "HSE06 relaxation in VASP (63 atoms): 1,577 s on 16 vCPUs (AMD EPYC).", "HSE06 force constants in VASP, 5 runs (63 atoms): 1,476 to 2,435 s each on 16 vCPUs (AMD EPYC, Intel Xeon).", "PBEsol relaxation in VASP (63 atoms): 273 s on 16 vCPUs (AMD EPYC).", "PBEsol force constants in VASP (63 atoms): 1,600 s on 16 vCPUs (AMD EPYC)."]}